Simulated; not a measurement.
{"formula": "AlPSe3S", "space_group": "P1", "property": "band gap", "method": {"name": "HSE06, without phonons or spin–orbit coupling, but for the values that name the coupling", "program": "dft", "known_error": "In our tests on 150 semiconductors to which it gave 1 to 4 eV, HSE06 missed the measured gap by 0.3 eV on average, and was up to about 1 eV too narrow in ionic ones."}, "notes": ["Coordinates of k are in the reciprocal axes of the conventional cell."], "structure": {"cell": {"a": 5.702, "b": 5.777, "c": 6.046, "alpha": 61.62, "beta": 62.71, "gamma": 89.98}, "sites": [["Al", "1a", 0, 0, 0], ["P", "1a", 0.7586, 0.2483, 0.5092], ["Se", "1a", 0.1214, 0.15, 0.2512], ["Se", "1a", 0.4078, 0.8831, 0.7613], ["Se", "1a", 0.6384, 0.5947, 0.2528], ["S", "1a", 0.8548, 0.3444, 0.7506]], "relaxed_in": "r²SCAN+rVV10", "starting_structure": "a calculated one from the Open Quantum Materials Database"}, "values": {"band_gap_eV": 2.33, "gap_type": "indirect", "valence_top_at": "zone-boundary point k = (0.5, 0.5, 0.5)", "conduction_bottom_at": "zone-boundary point k = (0, 0, 0.5)", "least_direct_gap_eV": 2.67, "least_direct_gap_at": "zone-boundary point k = (0, 0, 0.5)", "band_gap_with_spin_orbit_eV": 2.33}, "ground_state": {"method": "r²SCAN+rVV10", "program": "dft", "energy_above_hull_meV_per_atom": 10, "band_gap_eV": 1.71, "magnetic_order": "none"}, "notes_on_the_results": {"notes": ["Spin–orbit coupling doesn't change the gap in r²SCAN on this structure, and so is taken not to change HSE06's."]}, "run_times": {"this_property": ["HSE06 single point with band energies (6 atoms, 4×4×4 k-mesh, bands at 2 k-points): 44 s on 16 vCPUs (Intel Xeon).", "r²SCAN single point, 2 runs (6 atoms): 9 s (4×4×4 k-mesh) and 36 s (294 k-points) on 4 vCPUs.", "r²SCAN single point with band energies (6 atoms, 4×4×4 k-mesh, bands at 246 k-points): 14 s on 16 vCPUs (Intel Xeon).", "r²SCAN single point with band energies, 2 runs (6 atoms, 4×4×4 k-mesh): 10 s (bands at 15 k-points) and 14 s (bands at 59 k-points) on 4 vCPUs (Intel Xeon).", "r²SCAN+SOC single point with band energies (6 atoms, 4×4×4 k-mesh, with a search for the band edges): 1.8 min on 16 vCPUs (Intel Xeon).", "Together these used 49 vCPU-minutes.", "Of these, the runs added for a study of the band edges with spin–orbit coupling used 38 vCPU-minutes."]}}